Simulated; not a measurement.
{"formula": "KAc(CN2)2", "space_group": "I422", "property": "band gap", "method": {"name": "HSE06, without phonons or spin–orbit coupling, but for the values that name the coupling", "program": "dft", "known_error": "In our tests on crystals other than halides to which it gave 4 to 6 eV, HSE06 missed 14 measured band gaps by 0.4 eV on average, nearly always too narrow, and 28 edges of absorption by as much, either way."}, "notes": ["The change that spin–orbit coupling makes to the gap is from HSE06 made self-consistent with it.", "Coordinates of k are in the reciprocal axes of the conventional cell."], "values": {"band_gap_eV": 4.51, "gap_type": "indirect", "valence_top_at": "zone-boundary point k = (0, 0, 1)", "conduction_bottom_at": "zone-boundary point k = (0.5, 0.5, 0)", "least_direct_gap_eV": 4.57, "least_direct_gap_at": "zone-boundary point k = (0, 0, 1)", "band_gap_with_spin_orbit_eV": 4.49, "least_direct_gap_with_spin_orbit_eV": 4.57}, "structure": {"cell": {"a": 5.878, "c": 6.761}, "sites": [["K", "2a", 0, 0, 0], ["Ac", "2b", 0, 0, 0.5], ["C", "4d", 0, 0.5, 0.25], ["N", "8j", 0.148, 0.648, 0.25]], "relaxed_in": "r²SCAN", "starting_structure": "a calculated one from the Alexandria database"}, "ground_state": {"method": "r²SCAN", "program": "dft", "energy_above_hull_meV_per_atom": 9, "band_gap_eV": 3.79, "band_gap_with_spin_orbit_eV": 3.76, "magnetic_order": "none"}, "run_times": {"this_property": ["HSE06 single point with band energies, 2 runs (8 atoms): 9 s (3×3×3 k-mesh, bands at 3 k-points) and 20 s (75 k-points, bands at 5 k-points) on 16 vCPUs (Intel Xeon).", "HSE06+SOC single point with band energies (8 atoms, 3×3×3 k-mesh, bands at 3 k-points): 2.3 min on 16 vCPUs (Intel Xeon).", "Together these used 45 vCPU-minutes."]}}